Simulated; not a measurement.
{"formula": "Na2Pb(BO3)2", "space_group": "R-3", "property": "electric field gradients and quadrupole couplings", "method": {"name": "r²SCAN", "program": "dft", "known_error": "In our tests on 74 crystals, 83 quadrupole couplings of various elements lay typically 10% from the measured ones, and within 25% four times in five, though small ones can be far off."}, "notes": ["The gradients are for atoms at rest. Vzz is the tensor's principal value of largest size. A coupling is the size of eQVzz/h, for the isotope's tabulated quadrupole moment Q (Stone, IAEA, INDC(NDS)-0833, 2021).", "Spin–orbit coupling is left out, which can move the gradients at and beside Pb. In our tests it moved some heavy elements' by next to nothing, and Bi's in Bi₂Se₃ by over half.", "We haven't compared a gradient at Pb with measurement, so the known error doesn't cover it.", "The remaining notes are on the crystal's structure and ground state.", "The gap in r²SCAN is typically 20 to 30% too narrow, by our tests."], "caution": "Some of these results are doubtful; see the notes after them.", "values": {"sites": {"Na": {"Vzz_1e21_V_per_m2": -0.089, "asymmetry": 0.0, "isotope": "23Na", "quadrupole_coupling_size_MHz": 0.223, "highest_NQR_line_MHz": 0.111}, "Pb": {"Vzz_1e21_V_per_m2": -5.31, "asymmetry": 0.0}, "B": {"Vzz_1e21_V_per_m2": 2.75, "asymmetry": 0.0, "Vzz_axis": "along c", "isotope": "11B", "quadrupole_coupling_size_MHz": 2.7, "highest_NQR_line_MHz": 1.35}, "O": {"Vzz_1e21_V_per_m2": -8.23, "asymmetry": 0.98, "isotope": "17O", "quadrupole_coupling_size_MHz": 5.1, "highest_NQR_line_MHz": 1.35}}}, "structure": {"cell": {"a": 5.035, "c": 17.042}, "sites": [["Na", "6c", 0, 0, 0.1898], ["Pb", "3a", 0, 0, 0], ["B", "6c", 0, 0, 0.4086], ["O", "18f", 0.0419, 0.2926, 0.5883]], "relaxed_in": "r²SCAN", "starting_structure": "a calculated one, made by putting other elements into a structure from the Materials Project or the Crystallography Open Database and relaxing it with the learned potential PET-OMat"}, "ground_state": {"method": "r²SCAN", "program": "dft", "energy_above_hull_meV_per_atom": 0, "magnetic_order": "none"}, "notes_on_the_results": {"notes": ["By Löwdin's projections, B's p orbital along the axis of Vzz holds 0.52 electrons, and the two across it 0.64 each on average. These counts move charge from anions to cations, so they compare only between sites with like neighbours, and to about 0.03 electron. In our tests an imbalance of under 0.2 electron followed the gradient poorly.", "Where the asymmetry is near 1, Vzz's sign and axis say little."]}, "run_times": {"this_property": ["r²SCAN single point with electric field gradients (11 atoms, 320 k-points): 11 s on 4 vCPUs (Intel Xeon).", "r²SCAN single point (11 atoms, 320 k-points): 13 s on 4 vCPUs (Intel Xeon).", "Together these used 96 vCPU-seconds."]}}